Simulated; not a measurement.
{"material": "amorphous Zr₈₃Si₁₇ oxide", "nominal_atomic_percent": {"O": 66.67, "Si": 5.67, "Zr": 27.67}, "how_its_cells_were_made": "The learned potential PET-MAD-S 1.6 cooled 6 melts of about 101 atoms (starting temperature 3400 to 4200 K) at 76 to 91 K/ps, with its pressure corrected to DFT's, to 45% of their starting temperature, and then to 300 K in a few ps. VASP, in r²SCAN+rVV10 without spin, then relaxed each glass's atoms and volume at 0 K. Springs kept the hot anions from pairing. So fast a quench leaves more disorder than a real glass has, and the composition may really crystallise or unmix.", "cells": 6, "density": {"method": "The volume that VASP's r²SCAN+rVV10 gave after the learned potential's quench.", "known_error": "It was 4% from the measured density (root mean square) in 45 oxide glasses and dense films.", "g_per_cm3": 5.0}, "thermal_conductivity": {"method": "Calculated by the harmonic theory of Allen and Feldman, in r²SCAN+rVV10 without spin, by our plane-wave PAW DFT code. That relaxed each cell's atoms again at its volume, to 0.003 eV/Å, and found its force constants by perturbation theory, at 500 eV and Γ. They were interpolated to 4×4×4 wavevectors, with the long-ranged forces of the Born charges. A mode's diffusivity sums its couplings to the others by the heat flux, and we gave that sum's delta function a Gaussian's standard deviation of 1.2 meV, which is four spacings of the lower half of the modes. The modes have Bose–Einstein statistics, and the structure is frozen at every temperature. Anharmonicity, the long free paths of sound waves, any electrons' heat and a film's interfaces are left out.", "known_error": "It usually reads low, and it failed its check on films. For about 55 bulk oxide glasses at room temperature, it gave a median 0.8 of the measured value, and 0.65 to 1.1 for eight in ten. About a quarter of those were measured as diffusivities, which we multiplied by our own heat capacities. For 19 oxide and nitride films the median was 0.8 too, but that range was 0.5 to 1.6, and it predicted the changes between one laboratory's films no better than assuming none. In–Zn and In–Ga–Zn oxides read 0.45 to 0.75, and no oxide of Hf or Zr could be checked. Other temperatures are nearly unchecked, and the cold values can be much lower still, as Si₃N₄'s was at 100 K.", "numerical_tests": "In tests on three to fourteen oxide cells each, other k-points, a higher cutoff or HSE06 moved the value at 300 K by under 2%. Twice the atoms moved Al₂O₃'s by 2%, and SiO₂'s by −1 ± 8%. VASP's force constants, with our own sum, agreed within 3% in two cells.", "cautions": ["Some of these results are doubtful; see the notes after them."], "at_300_k_w_per_m_k": 0.976, "its_standard_error_over_the_cells": 0.01, "by_cell_at_300_k_w_per_m_k": {"1": 0.96, "2": 0.935, "3": 0.999, "4": 1.01, "5": 0.966, "6": 0.991}, "thermal_diffusivity_at_300_k_mm2_per_s": 0.402, "by_temperature_w_per_m_k": {"100 K": 0.477, "150 K": 0.674, "200 K": 0.812, "250 K": 0.909, "300 K": 0.976, "400 K": 1.06, "500 K": 1.11, "600 K": 1.14}, "notes_on_the_results": {"cautions": ["In cell 6, some interpolated modes away from Γ are imaginary, and are left out."]}}, "minimum_thermal_conductivity": {"method": "Cahill and Pohl's formula, for comparison, with the speeds of sound from Voigt's averages of VASP's r²SCAN+rVV10 elastic constants. For those a learned potential proposed how the ions follow a strain.", "known_error": "For about 75 oxides and nitrides, the value at 300 K was a median 1.0 times the measured one, and 0.7 to 1.6 for eight in ten. Such cells' Young's moduli average about a fifth under the measured ones, so the speeds are probably a tenth low.", "longitudinal_and_transverse_speeds_km_per_s": [6.03, 3.1], "at_300_k_w_per_m_k": 1.1, "at_high_temperature_w_per_m_k": 1.3}, "thermodynamics": {"method": "Our harmonic sums over the same r²SCAN+rVV10 modes of our DFT code, at constant volume.", "known_error": "They weren't checked against measurements. They leave out anharmonicity, expansion, the glass transition and the configurational entropy.", "heat_capacity_j_per_g_k": {"100 K": 0.185, "150 K": 0.292, "200 K": 0.376, "250 K": 0.438, "300 K": 0.485, "400 K": 0.546, "500 K": 0.582, "600 K": 0.604}, "vibrational_entropy_at_300_k_j_per_k_and_mole_of_atoms": 18.0, "zero_point_energy_mev_per_atom": 74.1}, "vibrations": {"method": "Our sums over the same harmonic r²SCAN+rVV10 modes and Allen–Feldman diffusivities of our DFT code, with the cells pooled. A participation ratio is 1 where all atoms share a mode's energy equally.", "known_error": "They weren't checked against measurements. In four cells of various glasses, VASP's wavenumbers agreed within about 5 cm⁻¹ (root mean square). So small a cell describes the lowest band poorly, and overstates a localised mode's participation ratio.", "columns": ["per cent of the modes", "their mean diffusivity in mm²/s", "per cent of the conductivity at 300 K", "their mean participation ratio at Γ", "per cent of the infrared intensity at Γ, by the Born charges of every cell"], "by_wavenumber_per_cm": {"0 to 100": [5.9, 0.806, 16.0, 0.28, 0.9], "100 to 200": [17.2, 0.506, 28.3, 0.36, 5.0], "200 to 300": [17.7, 0.405, 21.7, 0.44, 14.2], "300 to 400": [15.7, 0.314, 13.4, 0.43, 23.5], "400 to 500": [13.8, 0.29, 9.4, 0.36, 20.6], "500 to 600": [11.6, 0.28, 6.4, 0.32, 13.6], "600 to 700": [5.9, 0.306, 2.9, 0.26, 4.8], "700 to 800": [4.6, 0.205, 1.2, 0.16, 3.9], "800 to 900": [3.2, 0.1, 0.3, 0.07, 4.4], "900 to 1000": [3.3, 0.13, 0.3, 0.07, 6.3], "1000 to 1100": [1.2, 0.12, 0.1, 0.04, 2.4], "1100 to 1200": [0.1, 0.058, 0.0, 0.02, 0.4]}}, "dielectric_response": {"method": "Perturbation theory in r²SCAN+rVV10 by our DFT code, on a shifted 2×2×2 mesh, with the ions' part from the harmonic modes at Γ. One soft mode can dominate that part in a cell, so these are medians over every cell.", "known_error": "These weren't themselves checked against measurements. In 356 oxide cells both constants were a median 2% above those of a method in VASP, whose static constant erred by about 25% against measured oxides. That one was 1.6 to 1.8 times too high for five of nine films with much La or Zr, and only 0.4 to 0.6 of the four highest measured constants, those of Nb₂O₅, SrTa₂O₆, LaLuO₃ and a bismuth borate.", "electronic_dielectric_constant": 4.34, "static_dielectric_constant": 20.9, "mean_born_charges_e": {"O": -2.44, "Si": 3.57, "Zr": 5.16}}, "run_times": ["r²SCAN+rVV10 relaxation, perturbation theory with a field and Allen–Feldman sums in our DFT code, 6 runs (99 to 102 atoms): 453 to 545 s each on 16 vCPUs (AMD EPYC)."]}